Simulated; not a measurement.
{"formula": "Ba2Pt3CuGa4", "space_group": "P-4m2", "property": "Bader charges", "method": {"name": "r²SCAN, with Bader's analysis of the density", "program": "our DFT code", "known_error": "In our tests on over 100 crystals, our DFT code's and VASP's mean charges of an element differed by 0.01 e in the median, and by about 0.3 e at most, in perchlorates, where our DFT code's match a calculation with all the electrons."}, "notes": ["Sites are numbered by element in the order of the structure's list, and are given only where an element's atoms differ by 0.05 e or more.", "A Bader charge is not an oxidation state: in a salt it's usually smaller, and in an alloy it also counts how the atoms share the space.", "Our own script averages the atoms' charges, and gives any maximum of the density on a bond between two like atoms of a non-metal or metalloid to those atoms.", "Electrons between the atoms, as in an electride, count as an atom's unless the density has a maximum there.", "The values leave out spin–orbit coupling."], "values": {"mean_charges_e": {"Ba": 1.29, "Pt": -1.26, "Cu": -0.24, "Ga": 0.36}, "charges_of_unlike_sites_e": {"Pt1": -1.14, "Pt2": -1.32, "Ga1": 0.48, "Ga2": 0.48, "Ga3": 0.24}, "mean_basin_volumes_Å3": {"Ba": 24.2, "Pt": 26.5, "Cu": 17.0, "Ga": 16.1}}, "structure": {"cell": {"a": 4.507, "c": 10.291}, "sites": [["Ba", "2g", 0, 0.5, 0.2457], ["Pt", "1a", 0, 0, 0], ["Pt", "2g", 0, 0.5, 0.6249], ["Cu", "1b", 0.5, 0.5, 0], ["Ga", "1c", 0.5, 0.5, 0.5], ["Ga", "1d", 0, 0, 0.5], ["Ga", "2g", 0, 0.5, 0.8846]], "relaxed_in": "r²SCAN", "starting_structure": "a calculated one from the Alexandria database"}, "ground_state": {"method": "r²SCAN", "program": "our DFT code", "energy_above_hull_meV_per_atom": 48, "magnetic_order": "none"}, "run_times": {"this_property": ["Our DFT code, r²SCAN single point with Bader charges (10 atoms, 432 k-points): 60 s on 4 vCPUs (AMD EPYC)."]}}